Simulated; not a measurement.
{"formula": "ScRu2", "space_group": "Fd-3m", "property": "relaxed structure and formation energy", "method": {"name": "r²SCAN", "program": "dft", "known_error": "On alloys and other crystals with few anions or none in our tests, it missed measured formation enthalpies by 0.05 eV per atom and volumes by 1.5% on average. Its competing phases and elements may have used any of our builds. Put on one zero, their energies agreed within 0.13 meV per atom in nine of ten, but about one magnetic run in fifty ended in another state."}, "notes": ["A learned potential took the relaxation's first steps, and DFT finished it. No distortion of lower symmetry was looked for, except any that an order of spins or orbitals brings, so the crystal may be unstable against one.", "The hull is built from a list of measured and predicted phases of these elements, in the same method. Most of those were relaxed by a learned potential and then loosely by DFT, which in a few left the potential's cell as it was.", "In our tests the cohesive energies of 22 transition metals missed by 0.4 eV per atom on average, and a compound carries its elements' errors in proportion.", "The states at the Fermi level are averaged over about 0.1 eV.", "The formation energy is relative to hcp Sc (ferromagnetic in r²SCAN, unlike the real metal; the moments lower that metal by about 40 meV per Sc atom) and hcp Ru."], "caution": "Some of these results are doubtful; see the notes after them.", "values": {"formation_energy_eV_per_atom": -0.359, "energy_above_hull_meV_per_atom": 45, "cohesive_energy_eV_per_atom": 5.9, "band_gap_eV": 0.0, "states_at_fermi_level_per_eV_per_atom": 0.8, "unenhanced_sommerfeld_coefficient_mJ_per_K2_per_mol_of_atoms": 1.88, "density_g_per_cm3": 8.46, "volume_Å3_per_atom": 16.17, "magnetic_order": "ferromagnetic", "kind_of_order_is_decided_in_this_method": false, "net_moment_μB_per_formula_unit": 0.3, "dimensions_of_bonding": 3, "is_polar": false, "nearest_neighbours_Å": {"Ru–Ru": 2.58, "Sc–Ru": 3.02}, "neighbours": {"Sc": "12 Ru at 3.02 Å and 4 Sc at 3.16 Å", "Ru": "6 Ru at 2.58 Å and 6 Sc at 3.02 Å [icosahedron]"}, "lowest_mixture_of_other_formulas": [{"formula": "ScRu", "space_group": "Pm-3m", "share_of_atoms": 0.667, "formation_energy_eV_per_atom": -0.559, "structure_is_from": "the Materials Project"}, {"formula": "Ru", "share_of_atoms": 0.333}], "energy_above_that_mixture_meV_per_atom": 14}, "measured": ["Measured on Ru2Sc (C14, P63/mmc): band gap 0 eV (a metal, no gap)."], "structure": {"origin_choice": 2, "cell": {"a": 7.295}, "sites": [["Sc", "8a", 0.125, 0.125, 0.125], ["Ru", "16d", 0.5, 0.5, 0.5]], "relaxed_in": "r²SCAN", "before_relaxation": {"source": "a calculated one from the Open Quantum Materials Database", "space_group": "Fd-3m", "origin_choice": 2, "cell": {"a": 7.318}, "sites": [["Sc", "8a", 0.125, 0.125, 0.125], ["Ru", "16d", 0.5, 0.5, 0.5]]}}, "notes_on_the_results": {"notes": ["The crystal lies 45 meV per atom above another structure of this formula, one from the Materials Project in space group P6_3/mmc. That structure has a formation energy of −0.404 eV per atom and 16.1 Å³ per atom, and is listed with 12 atoms in its primitive cell. On its own mesh of k-points, that structure's gap is zero in r²SCAN.", "The relaxed crystal is itself among the listed phases, one built by analogy with a form of ScFe₂.", "The magnetic order is undecided, since the lowest states are too close to rank with confidence. DFT often gives a metal weak moments that the real one lacks, so this one's may not be real."]}, "run_times": {"relaxation_and_ground_state": ["The learned potential PET-MAD, first guess at the structure, which DFT may not use (6 atoms): 12 s on 4 vCPUs (Intel Xeon).", "r²SCAN single point, 12 runs: from 6 s (6 atoms, 7×7×7 k-mesh, light settings) to 1.8 min (12 atoms, 216 k-points, spin-polarised, light settings) on 4 vCPUs (Intel Xeon), summing to 6.1 min.", "r²SCAN relaxation (6 atoms, 7×7×7 k-mesh, spin-polarised, 4 steps): 15 s on 4 vCPUs (Intel Xeon).", "r²SCAN single point with band energies (6 atoms, 1,024 k-points, bands at 96 k-points, spin-polarised): 24 s on 4 vCPUs (Intel Xeon).", "Together these used 28 vCPU-minutes."]}}